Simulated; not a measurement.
{"material": "amorphous Hf₀.₅Zr₀.₅O₁.₂₂N₀.₅₂ on GaN", "family": "amorphous insulators on GaN and silicon carbide", "design": {"channel": "GaN", "host": "Hf", "guest": "Zr", "share": 0.5, "nitrogen": 0.3}, "what": "one periodic stack of amorphous Hf₀.₅Zr₀.₅O₁.₂₂N₀.₅₂ and GaN(0001), with two interfaces", "formula": "Ga120Hf20Zr20H18N144O53", "method": "Quenched from the melt with the learned potential PET-MAD, and partly relaxed in r²SCAN with the channel's inner planes held. The barriers use this stack's line-up, HSE06 edges for the channel, and dielectric-dependent PBE0 edges for the vibrating glass. The channel is two mirrored halves, whose backs are capped with hydrogen and face each other across a gap.", "check_against_measurements": {"summary": "Barriers for holes were compared with 18 photoemission values from three groups, mostly of simple oxides on GaN. A change of insulator within one group's values was 0.63 eV off, against 1.03 eV for predicting no change, but among the metal oxides alone it was hardly better than predicting no change. Barriers for electrons failed the same check (1.6 eV off, no better than no change), and oxynitrides, the interface's own dipole and the other properties are unchecked.", "properties": {"barrier for holes": {"bar": "missed, with an error in a change of 0.63 eV, where 0.5 was allowed and predicting no change gives 1.03", "least_change_taken_as_resolved": "0.65 eV"}}, "failed": {"barrier for electrons": "an error in a change of 1.63 eV, against a bar of 0.50 and 1.60 for predicting no change"}}, "known_limit": "Against 12 measured cases on GaN and SiC, ten of this method's conduction edges were within about 0.8 eV, as often high as low. MgO's was about 3 eV too low, and that of an oxide of Al and Ti 1.5 eV too high. So a change in the barrier for electrons between insulators was no better than predicting none.", "caveats": ["By our own rule, a cell is partly crystallised if its cations' strongest Bragg peak is over half a perfect crystal's. Glassy ones have 0.15 to 0.4 of it, and some lie between.", "The hybrid's gaps of these glasses can miss those of real films by about 2 eV either way. Silica's is 9.9 eV against a measured 8.9 (Afanas'ev and Stesmans, 2000), and MgO's barriers on GaN are 2.3 eV for holes and 0.1 for electrons, against a measured 1.2 and 2.8 (Supardan and colleagues, 2019)."], "against_photoemission": "This very pair wasn't compared. In the check's HfO₂ on GaN, the barrier for holes is 0.31 eV above the median of 2 series of measurements (whose values span 1.3 eV). In the check's ZrO₂ on GaN, the insulator's conduction edge over the channel's valence edge is 0.32 eV below one group's measured value, and the barrier for holes is 0.75 eV above one group's measured value. Nitrogen moves the valence edge, and this design may miss by another amount.", "quench_ps": 13.8, "partly_crystallised": false, "strongest_bragg_peak_of_the_cations": 0.288, "barriers_ev": {"electrons": 0.624, "holes": 0.302}, "r2scan_gap_at_one_k_point_ev": 2.176, "largest_force_left_ev_angstrom": 0.196, "structure_from_learned_potential": {"lattice_angstrom": [[9.567, 5.524, 0.0], [-9.567, 5.524, 0.0], [0.0, 0.0, 44.709]], "sites_fractional": [["Ga", 0.0003, 0.4929, 0.6251], ["Ga", 0.1672, 0.823, 0.6286], ["Ga", 0.0009, 0.9898, 0.63], ["Ga", 0.1724, 0.3278, 0.6298], ["Ga", 0.3383, 0.6613, 0.626], ["Ga", 0.3332, 0.1593, 0.6269], ["Ga", 0.5039, 0.4938, 0.6259], ["Ga", 0.6683, 0.8307, 0.6264], ["Ga", 0.4998, 0.9909, 0.625], ["Ga", 0.6716, 0.3246, 0.6284], ["Ga", 0.8341, 0.6626, 0.6268], ["Ga", 0.8401, 0.1587, 0.6268], ["N", 0.1701, 0.6597, 0.613], ["N", 0.3296, 0.9918, 0.6127], ["N", 0.1658, 0.1596, 0.6143], ["N", 0.3356, 0.4931, 0.6134], ["N", 0.501, 0.8252, 0.6113], ["N", 0.5035, 0.3253, 0.6135], ["N", 0.6682, 0.6632, 0.6129], ["N", 0.8385, 0.9932, 0.6129], ["N", 0.6718, 0.1599, 0.613], ["N", 0.8331, 0.4946, 0.6131], ["N", 0.0025, 0.8268, 0.6136], ["N", 0.0065, 0.3279, 0.6133], ["Ga", 0.1675, 0.6667, 0.5692], ["Ga", 0.332, 0.9987, 0.5693], ["Ga", 0.1659, 0.1656, 0.5702], ["Ga", 0.3329, 0.4986, 0.5695], ["Ga", 0.5002, 0.8321, 0.5685], ["Ga", 0.5005, 0.3318, 0.5695], ["Ga", 0.6671, 0.6667, 0.5692], ["Ga", 0.8345, 0.9992, 0.5695], ["Ga", 0.6678, 0.1663, 0.5694], ["Ga", 0.8328, 0.4993, 0.5693], ["Ga", 0.0007, 0.8332, 0.5699], ["Ga", 0.0014, 0.3322, 0.5695], ["N", 0.0, 0.5, 0.5551], ["N", 0.1667, 0.8333, 0.5551], ["N", 0.0, 0.0, 0.5551], ["N", 0.1667, 0.3333, 0.5551], ["N", 0.3333, 0.6667, 0.5551], ["N", 0.3333, 0.1667, 0.5551], ["N", 0.5, 0.5, 0.5551], ["N", 0.6667, 0.8333, 0.5551], ["N", 0.5, 0.0, 0.5551], ["N", 0.6667, 0.3333, 0.5551], ["N", 0.8333, 0.6667, 0.5551], ["N", 0.8333, 0.1667, 0.5551], ["Ga", 0.0, 0.5, 0.5114], ["Ga", 0.1667, 0.8333, 0.5114], ["Ga", 0.0, 0.0, 0.5114], ["Ga", 0.1667, 0.3333, 0.5114], ["Ga", 0.3333, 0.6667, 0.5114], ["Ga", 0.3333, 0.1667, 0.5114], ["Ga", 0.5, 0.5, 0.5114], ["Ga", 0.6667, 0.8333, 0.5114], ["Ga", 0.5, 0.0, 0.5114], ["Ga", 0.6667, 0.3333, 0.5114], ["Ga", 0.8333, 0.6667, 0.5114], ["Ga", 0.8333, 0.1667, 0.5114], ["N", 0.1667, 0.6667, 0.4971], ["N", 0.3333, 1.0, 0.4971], ["N", 0.1667, 0.1667, 0.4971], ["N", 0.3333, 0.5, 0.4971], ["N", 0.5, 0.8333, 0.4971], ["N", 0.5, 0.3333, 0.4971], ["N", 0.6667, 0.6667, 0.4971], ["N", 0.8333, 1.0, 0.4971], ["N", 0.6667, 0.1667, 0.4971], ["N", 0.8333, 0.5, 0.4971], ["N", 0.0, 0.8333, 0.4971], ["N", 1.0, 0.3333, 0.4971], ["Ga", 0.1667, 0.6667, 0.4533], ["Ga", 0.3333, 1.0, 0.4533], ["Ga", 0.1667, 0.1667, 0.4533], ["Ga", 0.3333, 0.5, 0.4533], ["Ga", 0.5, 0.8333, 0.4533], ["Ga", 0.5, 0.3333, 0.4533], ["Ga", 0.6667, 0.6667, 0.4533], ["Ga", 0.8333, 1.0, 0.4533], ["Ga", 0.6667, 0.1667, 0.4533], ["Ga", 0.8333, 0.5, 0.4533], ["Ga", 0.0, 0.8333, 0.4533], ["Ga", 1.0, 0.3333, 0.4533], ["N", 0.0, 0.5, 0.439], ["N", 0.1667, 0.8333, 0.439], ["N", 0.0, 0.0, 0.439], ["N", 0.1667, 0.3333, 0.439], ["N", 0.3333, 0.6667, 0.439], ["N", 0.3333, 0.1667, 0.439], ["N", 0.5, 0.5, 0.439], ["N", 0.6667, 0.8333, 0.439], ["N", 0.5, 0.0, 0.439], ["N", 0.6667, 0.3333, 0.439], ["N", 0.8333, 0.6667, 0.439], ["N", 0.8333, 0.1667, 0.439], ["Ga", 0.0, 0.5, 0.3952], ["Ga", 0.1667, 0.8333, 0.3952], ["Ga", 0.0, 0.0, 0.3952], ["Ga", 0.1667, 0.3333, 0.3952], ["Ga", 0.3333, 0.6667, 0.3952], ["Ga", 0.3333, 0.1667, 0.3952], ["Ga", 0.5, 0.5, 0.3952], ["Ga", 0.6667, 0.8333, 0.3952], ["Ga", 0.5, 0.0, 0.3952], ["Ga", 0.6667, 0.3333, 0.3952], ["Ga", 0.8333, 0.6667, 0.3952], ["Ga", 0.8333, 0.1667, 0.3952], ["N", 0.1667, 0.6667, 0.3809], ["N", 0.3333, 1.0, 0.3809], ["N", 0.1667, 0.1667, 0.3809], ["N", 0.3333, 0.5, 0.3809], ["N", 0.5, 0.8333, 0.3809], ["N", 0.5, 0.3333, 0.3809], ["N", 0.6667, 0.6667, 0.3809], ["N", 0.8333, 1.0, 0.3809], ["N", 0.6667, 0.1667, 0.3809], ["N", 0.8333, 0.5, 0.3809], ["N", 0.0, 0.8333, 0.3809], ["N", 1.0, 0.3333, 0.3809], ["H", 0.3333, 1.0, 0.3581], ["H", 0.1667, 0.1667, 0.3581], ["H", 0.3333, 0.5, 0.3581], ["H", 0.5, 0.8333, 0.3581], ["H", 0.6667, 0.6667, 0.3581], ["H", 0.6667, 0.1667, 0.3581], ["H", 0.8333, 0.5, 0.3581], ["H", 0.0, 0.8333, 0.3581], ["H", 1.0, 0.3333, 0.3581], ["Ga", 0.0018, 0.5057, 0.9995], ["Ga", 0.1666, 0.8405, 0.0002], ["Ga", 0.9965, 0.0031, 0.0023], ["Ga", 0.1715, 0.3395, 0.9978], ["Ga", 0.334, 0.6756, 0.9972], ["Ga", 0.336, 0.176, 0.9984], ["Ga", 0.503, 0.5146, 0.0001], ["Ga", 0.6645, 0.8428, 0.0012], ["Ga", 0.4985, 0.0066, 0.9999], ["Ga", 0.6674, 0.3381, 0.0018], ["Ga", 0.8331, 0.6707, 0.0031], ["Ga", 0.8334, 0.1721, 0.9993], ["N", 0.167, 0.6723, 0.0135], ["N", 0.3342, 0.0097, 0.0143], ["N", 0.1675, 0.1717, 0.0127], ["N", 0.3334, 0.5076, 0.0137], ["N", 0.4959, 0.8391, 0.0143], ["N", 0.5013, 0.3435, 0.0132], ["N", 0.6683, 0.6763, 0.0147], ["N", 0.832, 0.0064, 0.0154], ["N", 0.6663, 0.1709, 0.0148], ["N", 0.8354, 0.5032, 0.015], ["N", 0.9991, 0.8379, 0.0157], ["N", 0.0035, 0.3385, 0.0127], ["Ga", 0.1673, 0.6674, 0.0575], ["Ga", 0.3338, 0.0015, 0.0579], ["Ga", 0.1675, 0.168, 0.0576], ["Ga", 0.3329, 0.5012, 0.0575], ["Ga", 0.4986, 0.8337, 0.0579], ["Ga", 0.4998, 0.3344, 0.0578], ["Ga", 0.6665, 0.6678, 0.0585], ["Ga", 0.8329, 0.0008, 0.0586], ["Ga", 0.6666, 0.1665, 0.0582], ["Ga", 0.8343, 0.5, 0.0586], ["Ga", 0.0006, 0.8341, 0.0589], ["Ga", 0.0008, 0.3339, 0.0573], ["N", 0.0, 0.5, 0.0724], ["N", 0.1667, 0.8333, 0.0724], ["N", 0.0, 0.0, 0.0724], ["N", 0.1667, 0.3333, 0.0724], ["N", 0.3333, 0.6667, 0.0724], ["N", 0.3333, 0.1667, 0.0724], ["N", 0.5, 0.5, 0.0724], ["N", 0.6667, 0.8333, 0.0724], ["N", 0.5, 0.0, 0.0724], ["N", 0.6667, 0.3333, 0.0724], ["N", 0.8333, 0.6667, 0.0724], ["N", 0.8333, 0.1667, 0.0724], ["Ga", 0.0, 0.5, 0.1162], ["Ga", 0.1667, 0.8333, 0.1162], ["Ga", 0.0, 0.0, 0.1162], ["Ga", 0.1667, 0.3333, 0.1162], ["Ga", 0.3333, 0.6667, 0.1162], ["Ga", 0.3333, 0.1667, 0.1162], ["Ga", 0.5, 0.5, 0.1162], ["Ga", 0.6667, 0.8333, 0.1162], ["Ga", 0.5, 0.0, 0.1162], ["Ga", 0.6667, 0.3333, 0.1162], ["Ga", 0.8333, 0.6667, 0.1162], ["Ga", 0.8333, 0.1667, 0.1162], ["N", 0.1667, 0.6667, 0.1305], ["N", 0.3333, 1.0, 0.1305], ["N", 0.1667, 0.1667, 0.1305], ["N", 0.3333, 0.5, 0.1305], ["N", 0.5, 0.8333, 0.1305], ["N", 0.5, 0.3333, 0.1305], ["N", 0.6667, 0.6667, 0.1305], ["N", 0.8333, 1.0, 0.1305], ["N", 0.6667, 0.1667, 0.1305], ["N", 0.8333, 0.5, 0.1305], ["N", 0.0, 0.8333, 0.1305], ["N", 1.0, 0.3333, 0.1305], ["Ga", 0.1667, 0.6667, 0.1743], ["Ga", 0.3333, 1.0, 0.1743], ["Ga", 0.1667, 0.1667, 0.1743], ["Ga", 0.3333, 0.5, 0.1743], ["Ga", 0.5, 0.8333, 0.1743], ["Ga", 0.5, 0.3333, 0.1743], ["Ga", 0.6667, 0.6667, 0.1743], ["Ga", 0.8333, 1.0, 0.1743], ["Ga", 0.6667, 0.1667, 0.1743], ["Ga", 0.8333, 0.5, 0.1743], ["Ga", 0.0, 0.8333, 0.1743], ["Ga", 1.0, 0.3333, 0.1743], ["N", 0.0, 0.5, 0.1886], ["N", 0.1667, 0.8333, 0.1886], ["N", 0.0, 0.0, 0.1886], ["N", 0.1667, 0.3333, 0.1886], ["N", 0.3333, 0.6667, 0.1886], ["N", 0.3333, 0.1667, 0.1886], ["N", 0.5, 0.5, 0.1886], ["N", 0.6667, 0.8333, 0.1886], ["N", 0.5, 0.0, 0.1886], ["N", 0.6667, 0.3333, 0.1886], ["N", 0.8333, 0.6667, 0.1886], ["N", 0.8333, 0.1667, 0.1886], ["Ga", 0.0, 0.5, 0.2324], ["Ga", 0.1667, 0.8333, 0.2324], ["Ga", 0.0, 0.0, 0.2324], ["Ga", 0.1667, 0.3333, 0.2324], ["Ga", 0.3333, 0.6667, 0.2324], ["Ga", 0.3333, 0.1667, 0.2324], ["Ga", 0.5, 0.5, 0.2324], ["Ga", 0.6667, 0.8333, 0.2324], ["Ga", 0.5, 0.0, 0.2324], ["Ga", 0.6667, 0.3333, 0.2324], ["Ga", 0.8333, 0.6667, 0.2324], ["Ga", 0.8333, 0.1667, 0.2324], ["N", 0.1667, 0.6667, 0.2467], ["N", 0.3333, 1.0, 0.2467], ["N", 0.1667, 0.1667, 0.2467], ["N", 0.3333, 0.5, 0.2467], ["N", 0.5, 0.8333, 0.2467], ["N", 0.5, 0.3333, 0.2467], ["N", 0.6667, 0.6667, 0.2467], ["N", 0.8333, 1.0, 0.2467], ["N", 0.6667, 0.1667, 0.2467], ["N", 0.8333, 0.5, 0.2467], ["N", 0.0, 0.8333, 0.2467], ["N", 1.0, 0.3333, 0.2467], ["H", 0.3333, 1.0, 0.2695], ["H", 0.1667, 0.1667, 0.2695], ["H", 0.3333, 0.5, 0.2695], ["H", 0.5, 0.8333, 0.2695], ["H", 0.6667, 0.6667, 0.2695], ["H", 0.6667, 0.1667, 0.2695], ["H", 0.8333, 0.5, 0.2695], ["H", 0.0, 0.8333, 0.2695], ["H", 1.0, 0.3333, 0.2695], ["O", 0.2148, 0.3283, 0.6713], ["N", 0.4704, 0.9627, 0.6656], ["N", 0.1241, 0.9844, 0.9065], ["Hf", 0.6112, 0.1221, 0.7491], ["N", 0.3627, 0.255, 0.7942], ["Zr", 0.4729, 0.9627, 0.8745], ["O", 0.1021, 0.5323, 0.831], ["N", 0.8147, 0.1582, 0.9575], ["Hf", 0.8228, 0.0031, 0.9345], ["O", 0.1782, 0.9877, 0.7221], ["O", 0.491, 0.0362, 0.9582], ["O", 0.8107, 0.3608, 0.9026], ["Hf", 0.9891, 0.8373, 0.9381], ["O", 0.2029, 0.3594, 0.9555], ["Hf", 0.1667, 0.1419, 0.6964], ["O", 0.2613, 0.4407, 0.7811], ["Hf", 0.6965, 0.2435, 0.8184], ["O", 0.8431, 0.661, 0.9616], ["Zr", 0.6453, 0.7994, 0.8175], ["O", 0.9975, 0.3782, 0.78], ["Zr", 0.6862, 0.7265, 0.7512], ["N", 0.5823, 0.5572, 0.7871], ["O", 0.6471, 0.8581, 0.9599], ["O", 0.9954, 0.4722, 0.6666], ["O", 0.1334, 0.7672, 0.6691], ["N", 0.3373, 0.6782, 0.9542], ["O", 0.7948, 0.3109, 0.7378], ["Hf", 0.257, 0.8988, 0.7504], ["O", 0.4344, 0.9494, 0.7244], ["O", 0.5072, 0.1444, 0.9032], ["N", 0.4248, 0.646, 0.8224], ["O", 0.3597, 0.6409, 0.7245], ["O", 0.6651, 0.8537, 0.6672], ["Zr", 0.7489, 0.573, 0.8116], ["Hf", 0.5536, 0.3155, 0.8755], ["Hf", 0.7493, 0.661, 0.8872], ["N", 0.5638, 0.5286, 0.7256], ["O", 0.4255, 0.0323, 0.7771], ["O", 0.4633, 0.7685, 0.8854], ["Hf", 0.9436, 0.483, 0.866], ["O", 0.8792, 0.1625, 0.6679], ["Zr", 0.3852, 0.4901, 0.6997], ["O", 0.3546, 0.5164, 0.9092], ["N", 0.2842, 0.8145, 0.843], ["N", 0.0551, 0.4331, 0.7202], ["Hf", 0.9471, 0.4944, 0.7516], ["Zr", 0.8363, 0.9803, 0.6988], ["N", 0.9374, 0.6758, 0.9027], ["Hf", 0.3955, 0.435, 0.8175], ["Zr", 0.1817, 0.5118, 0.9348], ["Zr", 0.6788, 0.486, 0.694], ["O", 0.5136, 0.5497, 0.9583], ["N", 0.8824, 0.8375, 0.7295], ["Hf", 0.9945, 0.9651, 0.7684], ["Hf", 0.1188, 0.725, 0.8118], ["N", 0.1417, 0.9106, 0.7869], ["N", 0.5308, 0.2421, 0.7292], ["Hf", 0.0512, 0.3066, 0.8184], ["Zr", 0.6692, 0.1773, 0.9351], ["O", 0.5271, 0.435, 0.8459], ["Hf", 0.8517, 0.2959, 0.6941], ["Zr", 0.1569, 0.6087, 0.6933], ["O", 0.9576, 0.9797, 0.9607], ["Zr", 0.1448, 0.1381, 0.8777], ["Zr", 0.3666, 0.6505, 0.7762], ["Zr", 0.5042, 0.8449, 0.6943], ["N", 0.8778, 0.2818, 0.8444], ["O", 0.9701, 0.1278, 0.9012], ["O", 0.6864, 0.3462, 0.9597], ["O", 0.9824, 0.6811, 0.8459], ["O", 0.3554, 0.2072, 0.9554], ["O", 0.9262, 0.6029, 0.7874], ["N", 0.5155, 0.1409, 0.8422], ["O", 0.3349, 0.1527, 0.6696], ["O", 0.0415, 0.1621, 0.7854], ["Hf", 0.507, 0.3643, 0.7606], ["O", 0.0021, 0.5057, 0.9558], ["O", 0.6839, 0.0438, 0.9022], ["O", 0.8225, 0.6585, 0.6688], ["O", 0.3494, 0.2662, 0.8906], ["O", 0.1885, 0.0183, 0.8492], ["O", 0.9991, 0.1205, 0.8439], ["O", 0.2241, 0.3764, 0.8448], ["O", 0.8564, 0.5609, 0.7183], ["O", 0.2842, 0.3209, 0.7276], ["O", 0.5647, 0.8011, 0.7752], ["O", 0.7277, 0.7018, 0.8439], ["Zr", 0.3322, 0.0763, 0.8125], ["O", 0.1139, 0.7156, 0.7262], ["Hf", 0.4111, 0.3863, 0.9307], ["Zr", 0.4907, 0.1309, 0.6887], ["N", 0.6794, 0.3117, 0.6718], ["O", 0.668, 0.3674, 0.7882], ["O", 0.1225, 0.5377, 0.8907], ["O", 0.6673, 0.961, 0.8426], ["N", 0.3034, 0.8817, 0.9005], ["Zr", 0.1009, 0.3061, 0.7495], ["Hf", 0.8342, 0.5074, 0.9349], ["Hf", 0.1353, 0.8417, 0.8766], ["O", 0.6895, 0.0918, 0.7083], ["O", 0.2316, 0.7181, 0.7752], ["O", 0.6551, 0.8528, 0.723], ["N", 0.0025, 0.9733, 0.673], ["N", 0.0034, 0.1261, 0.7246], ["N", 0.6208, 0.4721, 0.9086], ["Hf", 0.3151, 0.0151, 0.9336], ["O", 0.5185, 0.4928, 0.6674], ["N", 0.1616, 0.8711, 0.9594], ["Zr", 0.9885, 0.7854, 0.6989], ["O", 0.3418, 0.6475, 0.6695], ["Zr", 0.8328, 0.1014, 0.8667], ["Zr", 0.513, 0.7131, 0.9293], ["Zr", 0.2978, 0.6324, 0.8587], ["N", 0.747, 0.8089, 0.9105], ["N", 0.8174, 0.8262, 0.7897], ["O", 0.7503, 0.4342, 0.8468], ["O", 0.7073, 0.128, 0.7869]]}, "structure_after_r2scan": {"lattice_angstrom": [[9.567, 5.524, 0.0], [-9.567, 5.524, 0.0], [0.0, 0.0, 44.709]], "sites_fractional": [["Ga", 0.9988, 0.4923, 0.627], ["Ga", 0.1648, 0.8238, 0.6292], ["Ga", 0.9978, 0.9915, 0.6302], ["Ga", 0.1715, 0.3312, 0.6293], ["Ga", 0.3367, 0.6632, 0.6269], ["Ga", 0.3307, 0.1622, 0.6264], ["Ga", 0.5036, 0.4963, 0.6266], ["Ga", 0.6676, 0.8339, 0.6253], ["Ga", 0.4981, 0.9934, 0.6262], ["Ga", 0.6688, 0.3252, 0.6293], ["Ga", 0.8342, 0.6647, 0.628], ["Ga", 0.8355, 0.1586, 0.6252], ["N", 0.1677, 0.6599, 0.6137], ["N", 0.3274, 0.9934, 0.6132], ["N", 0.1634, 0.1617, 0.6142], ["N", 0.3362, 0.4965, 0.6136], ["N", 0.498, 0.8274, 0.6116], ["N", 0.5018, 0.328, 0.6135], ["N", 0.6686, 0.6649, 0.6132], ["N", 0.838, 0.9942, 0.6117], ["N", 0.6682, 0.1614, 0.6127], ["N", 0.833, 0.4961, 0.6142], ["N", 0.0011, 0.8282, 0.6139], ["N", 0.005, 0.3298, 0.6132], ["Ga", 0.167, 0.6663, 0.5698], ["Ga", 0.3318, 0.9987, 0.5696], ["Ga", 0.1653, 0.1657, 0.5702], ["Ga", 0.3333, 0.4993, 0.5697], ["Ga", 0.4996, 0.8326, 0.5687], ["Ga", 0.5006, 0.3324, 0.5697], ["Ga", 0.6673, 0.6667, 0.5695], ["Ga", 0.8348, 0.9993, 0.5689], ["Ga", 0.6668, 0.1665, 0.5694], ["Ga", 0.833, 0.4994, 0.57], ["Ga", 0.0004, 0.8333, 0.5702], ["Ga", 0.0015, 0.3332, 0.5696], ["N", 0.0, 0.5, 0.5551], ["N", 0.1667, 0.8333, 0.5551], ["N", 0.0, 0.0, 0.5551], ["N", 0.1667, 0.3333, 0.5551], ["N", 0.3333, 0.6667, 0.5551], ["N", 0.3333, 0.1667, 0.5551], ["N", 0.5, 0.5, 0.5551], ["N", 0.6667, 0.8333, 0.5551], ["N", 0.5, 0.0, 0.5551], ["N", 0.6667, 0.3333, 0.5551], ["N", 0.8333, 0.6667, 0.5551], ["N", 0.8333, 0.1667, 0.5551], ["Ga", 0.0, 0.5, 0.5114], ["Ga", 0.1667, 0.8333, 0.5114], ["Ga", 0.0, 0.0, 0.5114], ["Ga", 0.1667, 0.3333, 0.5114], ["Ga", 0.3333, 0.6667, 0.5114], ["Ga", 0.3333, 0.1667, 0.5114], ["Ga", 0.5, 0.5, 0.5114], ["Ga", 0.6667, 0.8333, 0.5114], ["Ga", 0.5, 0.0, 0.5114], ["Ga", 0.6667, 0.3333, 0.5114], ["Ga", 0.8333, 0.6667, 0.5114], ["Ga", 0.8333, 0.1667, 0.5114], ["N", 0.1667, 0.6667, 0.4971], ["N", 0.3333, 1.0, 0.4971], ["N", 0.1667, 0.1667, 0.4971], ["N", 0.3333, 0.5, 0.4971], ["N", 0.5, 0.8333, 0.4971], ["N", 0.5, 0.3333, 0.4971], ["N", 0.6667, 0.6667, 0.4971], ["N", 0.8333, 1.0, 0.4971], ["N", 0.6667, 0.1667, 0.4971], ["N", 0.8333, 0.5, 0.4971], ["N", 0.0, 0.8333, 0.4971], ["N", 1.0, 0.3333, 0.4971], ["Ga", 0.1667, 0.6667, 0.4533], ["Ga", 0.3333, 1.0, 0.4533], ["Ga", 0.1667, 0.1667, 0.4533], ["Ga", 0.3333, 0.5, 0.4533], ["Ga", 0.5, 0.8333, 0.4533], ["Ga", 0.5, 0.3333, 0.4533], ["Ga", 0.6667, 0.6667, 0.4533], ["Ga", 0.8333, 1.0, 0.4533], ["Ga", 0.6667, 0.1667, 0.4533], ["Ga", 0.8333, 0.5, 0.4533], ["Ga", 0.0, 0.8333, 0.4533], ["Ga", 1.0, 0.3333, 0.4533], ["N", 0.0, 0.5, 0.439], ["N", 0.1667, 0.8333, 0.439], ["N", 0.0, 0.0, 0.439], ["N", 0.1667, 0.3333, 0.439], ["N", 0.3333, 0.6667, 0.439], ["N", 0.3333, 0.1667, 0.439], ["N", 0.5, 0.5, 0.439], ["N", 0.6667, 0.8333, 0.439], ["N", 0.5, 0.0, 0.439], ["N", 0.6667, 0.3333, 0.439], ["N", 0.8333, 0.6667, 0.439], ["N", 0.8333, 0.1667, 0.439], ["Ga", 0.0, 0.5, 0.3952], ["Ga", 0.1667, 0.8333, 0.3952], ["Ga", 0.0, 0.0, 0.3952], ["Ga", 0.1667, 0.3333, 0.3952], ["Ga", 0.3333, 0.6667, 0.3952], ["Ga", 0.3333, 0.1667, 0.3952], ["Ga", 0.5, 0.5, 0.3952], ["Ga", 0.6667, 0.8333, 0.3952], ["Ga", 0.5, 0.0, 0.3952], ["Ga", 0.6667, 0.3333, 0.3952], ["Ga", 0.8333, 0.6667, 0.3952], ["Ga", 0.8333, 0.1667, 0.3952], ["N", 0.1667, 0.6667, 0.3809], ["N", 0.3333, 1.0, 0.3809], ["N", 0.1667, 0.1667, 0.3809], ["N", 0.3333, 0.5, 0.3809], ["N", 0.5, 0.8333, 0.3809], ["N", 0.5, 0.3333, 0.3809], ["N", 0.6667, 0.6667, 0.3809], ["N", 0.8333, 1.0, 0.3809], ["N", 0.6667, 0.1667, 0.3809], ["N", 0.8333, 0.5, 0.3809], ["N", 0.0, 0.8333, 0.3809], ["N", 1.0, 0.3333, 0.3809], ["H", 0.3333, 1.0, 0.3581], ["H", 0.1667, 0.1667, 0.3581], ["H", 0.3333, 0.5, 0.3581], ["H", 0.5, 0.8333, 0.3581], ["H", 0.6667, 0.6667, 0.3581], ["H", 0.6667, 0.1667, 0.3581], ["H", 0.8333, 0.5, 0.3581], ["H", 0.0, 0.8333, 0.3581], ["H", 1.0, 0.3333, 0.3581], ["Ga", 0.0011, 0.5051, 0.9995], ["Ga", 0.1672, 0.841, 1.0], ["Ga", 0.9953, 0.0017, 0.002], ["Ga", 0.1705, 0.3389, 0.998], ["Ga", 0.3333, 0.6743, 0.9975], ["Ga", 0.3357, 0.1754, 0.9988], ["Ga", 0.5025, 0.5134, 0.0001], ["Ga", 0.6636, 0.8422, 0.0011], ["Ga", 0.4978, 0.0062, 0.9997], ["Ga", 0.6671, 0.3368, 0.002], ["Ga", 0.833, 0.6698, 0.0034], ["Ga", 0.8324, 0.1705, 0.9988], ["N", 0.1664, 0.6721, 0.0136], ["N", 0.3344, 0.0097, 0.0146], ["N", 0.1663, 0.1706, 0.0129], ["N", 0.3332, 0.5065, 0.014], ["N", 0.4953, 0.839, 0.0144], ["N", 0.5016, 0.3433, 0.0135], ["N", 0.668, 0.6759, 0.0147], ["N", 0.8314, 0.0052, 0.0154], ["N", 0.6657, 0.1699, 0.0149], ["N", 0.8349, 0.5023, 0.0153], ["N", 0.999, 0.8376, 0.0158], ["N", 0.0026, 0.3378, 0.0129], ["Ga", 0.1671, 0.6674, 0.0574], ["Ga", 0.3338, 0.0014, 0.0578], ["Ga", 0.1671, 0.1678, 0.0575], ["Ga", 0.3328, 0.5011, 0.0575], ["Ga", 0.4984, 0.8338, 0.0578], ["Ga", 0.4999, 0.3345, 0.0577], ["Ga", 0.6664, 0.6679, 0.0584], ["Ga", 0.8327, 0.0007, 0.0584], ["Ga", 0.6665, 0.1662, 0.0581], ["Ga", 0.8342, 0.4998, 0.0586], ["Ga", 0.0006, 0.8342, 0.0587], ["Ga", 0.0005, 0.3337, 0.0571], ["N", 0.0, 0.5, 0.0724], ["N", 0.1667, 0.8333, 0.0724], ["N", 0.0, 0.0, 0.0724], ["N", 0.1667, 0.3333, 0.0724], ["N", 0.3333, 0.6667, 0.0724], ["N", 0.3333, 0.1667, 0.0724], ["N", 0.5, 0.5, 0.0724], ["N", 0.6667, 0.8333, 0.0724], ["N", 0.5, 0.0, 0.0724], ["N", 0.6667, 0.3333, 0.0724], ["N", 0.8333, 0.6667, 0.0724], ["N", 0.8333, 0.1667, 0.0724], ["Ga", 0.0, 0.5, 0.1162], ["Ga", 0.1667, 0.8333, 0.1162], ["Ga", 0.0, 0.0, 0.1162], ["Ga", 0.1667, 0.3333, 0.1162], ["Ga", 0.3333, 0.6667, 0.1162], ["Ga", 0.3333, 0.1667, 0.1162], ["Ga", 0.5, 0.5, 0.1162], ["Ga", 0.6667, 0.8333, 0.1162], ["Ga", 0.5, 0.0, 0.1162], ["Ga", 0.6667, 0.3333, 0.1162], ["Ga", 0.8333, 0.6667, 0.1162], ["Ga", 0.8333, 0.1667, 0.1162], ["N", 0.1667, 0.6667, 0.1305], ["N", 0.3333, 1.0, 0.1305], ["N", 0.1667, 0.1667, 0.1305], ["N", 0.3333, 0.5, 0.1305], ["N", 0.5, 0.8333, 0.1305], ["N", 0.5, 0.3333, 0.1305], ["N", 0.6667, 0.6667, 0.1305], ["N", 0.8333, 1.0, 0.1305], ["N", 0.6667, 0.1667, 0.1305], ["N", 0.8333, 0.5, 0.1305], ["N", 0.0, 0.8333, 0.1305], ["N", 1.0, 0.3333, 0.1305], ["Ga", 0.1667, 0.6667, 0.1743], ["Ga", 0.3333, 1.0, 0.1743], ["Ga", 0.1667, 0.1667, 0.1743], ["Ga", 0.3333, 0.5, 0.1743], ["Ga", 0.5, 0.8333, 0.1743], ["Ga", 0.5, 0.3333, 0.1743], ["Ga", 0.6667, 0.6667, 0.1743], ["Ga", 0.8333, 1.0, 0.1743], ["Ga", 0.6667, 0.1667, 0.1743], ["Ga", 0.8333, 0.5, 0.1743], ["Ga", 0.0, 0.8333, 0.1743], ["Ga", 1.0, 0.3333, 0.1743], ["N", 0.0, 0.5, 0.1886], ["N", 0.1667, 0.8333, 0.1886], ["N", 0.0, 0.0, 0.1886], ["N", 0.1667, 0.3333, 0.1886], ["N", 0.3333, 0.6667, 0.1886], ["N", 0.3333, 0.1667, 0.1886], ["N", 0.5, 0.5, 0.1886], ["N", 0.6667, 0.8333, 0.1886], ["N", 0.5, 0.0, 0.1886], ["N", 0.6667, 0.3333, 0.1886], ["N", 0.8333, 0.6667, 0.1886], ["N", 0.8333, 0.1667, 0.1886], ["Ga", 0.0, 0.5, 0.2324], ["Ga", 0.1667, 0.8333, 0.2324], ["Ga", 0.0, 0.0, 0.2324], ["Ga", 0.1667, 0.3333, 0.2324], ["Ga", 0.3333, 0.6667, 0.2324], ["Ga", 0.3333, 0.1667, 0.2324], ["Ga", 0.5, 0.5, 0.2324], ["Ga", 0.6667, 0.8333, 0.2324], ["Ga", 0.5, 0.0, 0.2324], ["Ga", 0.6667, 0.3333, 0.2324], ["Ga", 0.8333, 0.6667, 0.2324], ["Ga", 0.8333, 0.1667, 0.2324], ["N", 0.1667, 0.6667, 0.2467], ["N", 0.3333, 1.0, 0.2467], ["N", 0.1667, 0.1667, 0.2467], ["N", 0.3333, 0.5, 0.2467], ["N", 0.5, 0.8333, 0.2467], ["N", 0.5, 0.3333, 0.2467], ["N", 0.6667, 0.6667, 0.2467], ["N", 0.8333, 1.0, 0.2467], ["N", 0.6667, 0.1667, 0.2467], ["N", 0.8333, 0.5, 0.2467], ["N", 0.0, 0.8333, 0.2467], ["N", 1.0, 0.3333, 0.2467], ["H", 0.3333, 1.0, 0.2695], ["H", 0.1667, 0.1667, 0.2695], ["H", 0.3333, 0.5, 0.2695], ["H", 0.5, 0.8333, 0.2695], ["H", 0.6667, 0.6667, 0.2695], ["H", 0.6667, 0.1667, 0.2695], ["H", 0.8333, 0.5, 0.2695], ["H", 0.0, 0.8333, 0.2695], ["H", 1.0, 0.3333, 0.2695], ["O", 0.215, 0.3381, 0.6708], ["N", 0.4666, 0.9701, 0.6669], ["N", 0.1183, 0.9781, 0.9066], ["Hf", 0.6053, 0.1039, 0.7488], ["N", 0.3683, 0.2561, 0.795], ["Zr", 0.467, 0.954, 0.8738], ["O", 0.102, 0.5324, 0.8313], ["N", 0.8119, 0.1518, 0.9574], ["Hf", 0.8179, 0.9965, 0.9338], ["O", 0.1851, 0.004, 0.7213], ["O", 0.4884, 0.0376, 0.9585], ["O", 0.8132, 0.358, 0.9031], ["Hf", 0.9884, 0.833, 0.9385], ["O", 0.1991, 0.3591, 0.9562], ["Hf", 0.1581, 0.1511, 0.6954], ["O", 0.2481, 0.4397, 0.7833], ["Hf", 0.703, 0.2487, 0.8172], ["O", 0.8448, 0.6569, 0.9624], ["Zr", 0.6397, 0.7927, 0.8172], ["O", 0.976, 0.3688, 0.7818], ["Zr", 0.6912, 0.7148, 0.7503], ["N", 0.5832, 0.5524, 0.7889], ["O", 0.6408, 0.8563, 0.9603], ["O", 0.9993, 0.4661, 0.6688], ["O", 0.1261, 0.7674, 0.6697], ["N", 0.3337, 0.674, 0.9548], ["O", 0.779, 0.2959, 0.7345], ["Hf", 0.2592, 0.9106, 0.75], ["O", 0.4309, 0.9287, 0.727], ["O", 0.5076, 0.1405, 0.9031], ["N", 0.4241, 0.6487, 0.8213], ["O", 0.3468, 0.6301, 0.725], ["O", 0.6642, 0.8654, 0.6651], ["Zr", 0.7637, 0.5908, 0.8115], ["Hf", 0.5513, 0.311, 0.8755], ["Hf", 0.7426, 0.653, 0.8876], ["N", 0.5536, 0.5111, 0.7274], ["O", 0.4266, 0.03, 0.7786], ["O", 0.4578, 0.7628, 0.8856], ["Hf", 0.9404, 0.4844, 0.8664], ["O", 0.8617, 0.1504, 0.6651], ["Zr", 0.3849, 0.4908, 0.7005], ["O", 0.3504, 0.5134, 0.9094], ["N", 0.287, 0.8192, 0.8438], ["N", 0.0486, 0.4506, 0.7247], ["Hf", 0.9135, 0.4772, 0.7541], ["Zr", 0.8238, 0.972, 0.698], ["N", 0.9332, 0.6709, 0.903], ["Hf", 0.3982, 0.4367, 0.8172], ["Zr", 0.1779, 0.5105, 0.9349], ["Zr", 0.6802, 0.4877, 0.694], ["O", 0.5124, 0.5481, 0.9586], ["N", 0.8963, 0.8684, 0.7328], ["Hf", 0.9916, 0.9568, 0.7741], ["Hf", 0.1268, 0.725, 0.8117], ["N", 0.1462, 0.9116, 0.7881], ["N", 0.5135, 0.2181, 0.7312], ["Hf", 0.0535, 0.3135, 0.8184], ["Zr", 0.6679, 0.174, 0.9347], ["O", 0.5025, 0.4264, 0.8505], ["Hf", 0.8817, 0.2839, 0.6972], ["Zr", 0.1562, 0.6163, 0.6954], ["O", 0.951, 0.9722, 0.9609], ["Zr", 0.1429, 0.1342, 0.8782], ["Zr", 0.3664, 0.6497, 0.774], ["Zr", 0.5043, 0.8476, 0.6941], ["N", 0.8764, 0.2845, 0.8445], ["O", 0.9654, 0.119, 0.9007], ["O", 0.6871, 0.3412, 0.9603], ["O", 0.9856, 0.683, 0.8458], ["O", 0.3558, 0.2104, 0.9567], ["O", 0.9368, 0.6117, 0.7882], ["N", 0.5237, 0.1448, 0.842], ["O", 0.3266, 0.1633, 0.669], ["O", 0.0326, 0.1579, 0.7835], ["Hf", 0.5154, 0.3579, 0.7616], ["O", 0.0011, 0.5037, 0.9565], ["O", 0.6853, 0.0398, 0.9023], ["O", 0.8272, 0.6622, 0.6704], ["O", 0.3438, 0.2531, 0.8936], ["O", 0.1891, 0.0184, 0.8496], ["O", 0.0026, 0.1284, 0.8435], ["O", 0.2267, 0.3891, 0.8457], ["O", 0.8409, 0.5808, 0.7247], ["O", 0.2671, 0.3183, 0.7274], ["O", 0.5733, 0.7939, 0.7728], ["O", 0.7183, 0.6977, 0.8451], ["Zr", 0.3376, 0.0764, 0.8134], ["O", 0.1167, 0.7333, 0.7261], ["Hf", 0.4091, 0.3849, 0.9311], ["Zr", 0.4797, 0.1386, 0.6882], ["N", 0.6662, 0.3116, 0.6724], ["O", 0.6954, 0.3816, 0.7849], ["O", 0.1201, 0.5402, 0.8907], ["O", 0.6693, 0.9555, 0.8428], ["N", 0.3023, 0.8816, 0.9014], ["Zr", 0.091, 0.3093, 0.7496], ["Hf", 0.8297, 0.5027, 0.9349], ["Hf", 0.1349, 0.8385, 0.8767], ["O", 0.6894, 0.0569, 0.7117], ["O", 0.2436, 0.7282, 0.7755], ["O", 0.6405, 0.7994, 0.7168], ["N", 0.9972, 0.9737, 0.6735], ["N", 0.9854, 0.1693, 0.716], ["N", 0.6207, 0.4647, 0.9099], ["Hf", 0.3149, 0.0204, 0.9327], ["O", 0.5229, 0.5009, 0.6683], ["N", 0.1638, 0.8755, 0.9595], ["Zr", 0.9914, 0.7963, 0.7007], ["O", 0.3401, 0.6543, 0.6702], ["Zr", 0.8313, 0.1016, 0.8662], ["Zr", 0.5107, 0.7113, 0.9294], ["Zr", 0.2957, 0.618, 0.859], ["N", 0.7371, 0.7966, 0.9119], ["N", 0.8184, 0.8042, 0.7924], ["O", 0.7454, 0.4387, 0.8472], ["O", 0.7013, 0.121, 0.7873]]}, "definitions": "The barrier for holes is the channel's valence edge less the insulator's, and that for electrons is the insulator's conduction edge less the channel's. By our own rule, the glass's valence edge passes over one filled level for every 20 anions, which in oxides usually puts it 0.2 to 0.7 eV under the highest, and with nitrogen can put it further. Its conduction edge passes over up to as many empty levels that are spread over fewer than ten atoms.", "run_times": ["r²SCAN and HSE06 on the channel's crystal (4 atoms): 11 s on 16 vCPUs (Intel Xeon).", "melt, quench and vibrations of the glass with PET-MAD, 6 runs (104 atoms): 1,840 to 3,046 s each on 4 vCPUs (AMD EPYC).", "r²SCAN relaxation of the glass in the DFT code, 6 runs (104 atoms): 248 to 1,018 s each on 16 vCPUs (Intel Xeon).", "levels of the glass in the DFT code, once with HSE06 and twice with dielectric-dependent PBE0, 6 runs (104 atoms): 419 to 1,537 s each on 16 vCPUs (Intel Xeon).", "melt and quench of the insulator on the channel with PET-MAD, 10 runs (285 atoms): 787 to 1,950 s each on 16 vCPUs (AMD EPYC).", "r²SCAN relaxation of the stack in the DFT code, 10 runs (375 atoms): 430 to 2,099 s each on 16 vCPUs (Intel Xeon)."]}